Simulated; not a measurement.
{"series": "Capture at the levels of C_Al–O_i in α-Al₂O₃", "what_changes": "the charge", "about": "These values are gathered from the members' own records, and the series may have further members that aren't given here. A pair of members is compared in the methods that have both. The methods disagree on it if two put it in opposite orders, each by more than any stated margin, and it's otherwise too close to tell if one is within that margin. Signs are counted likewise. A percentage is null where the mean size is within the margin. Agreement between methods doesn't show that they're right.", "quantities": [{"quantity": "the level above the valence band, in eV", "methods_and_checks": ["DFT, in supercells of 120 to 224 sites, with the screened hybrid HSE06, r²SCAN with 1/ε∞ of exact exchange (DD-r²SCAN), the middle-range hybrid HISS and plain r²SCAN. Each has its own band edges and its own curves, along the line between the two charges' minima. A small v is a vacancy. HSE06's levels passed their lab check, missing 55 measured ones, mostly in Si, Ge and GaN, by 0.13 eV on average (10% of the gap), while HISS's and r²SCAN's failed it. HSE06's differences within a host missed by 0.14 eV, nearly their own mean size, its only three in oxides were about 0.4 eV too shallow, and no gate oxide or silicon nitride was checked."], "members": [{"member": "(+3/+2)", "note": "Its own record has further notes. It's outside the gap in r²SCAN. The search for starts, in HSE06 or r²SCAN, met a state well under its own lowest C_Al–O_i(+3), at this charge or another, in which the host had rearranged further or another defect had formed. That state wasn't taken as a start.", "HSE06": 0.53, "DD-r²SCAN": 1.54, "HISS": 0.99, "r²SCAN": -0.11}, {"member": "(+2/+1)", "HSE06": 1.58, "DD-r²SCAN": 2.68, "HISS": 2.14, "r²SCAN": 0.87}, {"member": "(0/-1)", "note": "0 is never the stable charge. Its own record has further notes.", "HSE06": 2.93, "DD-r²SCAN": 3.93, "HISS": 3.39, "r²SCAN": 2.26}, {"member": "(-1/-2)", "note": "-2 is never the stable charge. Its own record has further notes.", "HSE06": 6.12, "DD-r²SCAN": 7.05, "HISS": 6.77, "r²SCAN": 5.09}], "agreement": {"margin": 0.03, "all methods": {"on_each_pair's_order": {"agree": 6, "disagree": 0}}, "DD-r²SCAN against HSE06": {"on_each_member's_sign": {"agree": 4, "disagree": 0}, "on_each_pair's_order": {"agree": 6, "disagree": 0}, "mean_difference": 1.01, "mean_absolute_difference_as_percent_of_the_mean_size": 36.2, "mean_absolute_difference_in_changes_between_members_as_percent_of_their_mean_size": 2.9}, "HISS against HSE06": {"on_each_member's_sign": {"agree": 4, "disagree": 0}, "on_each_pair's_order": {"agree": 6, "disagree": 0}, "mean_difference": 0.532, "mean_absolute_difference_as_percent_of_the_mean_size": 19.1, "mean_absolute_difference_in_changes_between_members_as_percent_of_their_mean_size": 3.7}, "r²SCAN against HSE06": {"on_each_pair's_order": {"agree": 6, "disagree": 0}, "mean_difference": -0.763, "mean_absolute_difference_as_percent_of_the_mean_size": 27.3, "mean_absolute_difference_in_changes_between_members_as_percent_of_their_mean_size": 6.7}}}, {"quantity": "the mean of the two charges' relaxation energies, in eV", "methods_and_checks": ["DFT, in supercells of 120 to 224 sites, with the screened hybrid HSE06, r²SCAN with 1/ε∞ of exact exchange (DD-r²SCAN), the middle-range hybrid HISS and plain r²SCAN. Each has its own band edges and its own curves, along the line between the two charges' minima. A small v is a vacancy. These missed their lab check: 20 in HSE06, mostly in GaN, were too large by 0.17 eV on average (53% of their mean), as an offset and not a factor, though changes within a host were good to 28%."], "members": [{"member": "(+3/+2)", "note": "Its own record has further notes. HSE06's and r²SCAN's rest on an extended curve.", "HSE06": 1.55, "DD-r²SCAN": 1.83, "HISS": 1.82}, {"member": "(+2/+1)", "HSE06": 1.43, "DD-r²SCAN": 1.6, "HISS": 1.61, "r²SCAN": 1.23}, {"member": "(0/-1)", "note": "0 is never the stable charge. Its own record has further notes.", "HSE06": 1.64, "DD-r²SCAN": 1.86, "HISS": 1.87, "r²SCAN": 1.39}, {"member": "(-1/-2)", "note": "-2 is never the stable charge. Its own record has further notes. HSE06's and r²SCAN's rest on an extended curve.", "HSE06": 3.86, "DD-r²SCAN": 3.66, "HISS": 3.66, "r²SCAN": 3.63}]}, {"quantity": "the classical barrier to capturing an electron, in eV, where the level is in the gap and the curves give one under 2.5", "methods_and_checks": ["DFT, in supercells of 120 to 224 sites, with the screened hybrid HSE06, r²SCAN with 1/ε∞ of exact exchange (DD-r²SCAN), the middle-range hybrid HISS and plain r²SCAN. Each has its own band edges and its own curves, along the line between the two charges' minima. A small v is a vacancy. These missed their lab check: half of 16 in HSE06 were 0.12 to 2.3 eV where the measured activation energy is under 0.09, so a high one doesn't show that the real capture is slow."], "members": [{"member": "(+3/+2)", "note": "Its own record has further notes. HSE06's is not found, as the level stops moving. In HSE06 the carrier moves to other atoms on the way to the conduction band, and the curves follow it."}, {"member": "(+2/+1)", "note": "HSE06's is over 2.5."}, {"member": "(0/-1)", "note": "0 is never the stable charge. Its own record has further notes."}, {"member": "(-1/-2)", "note": "-2 is never the stable charge. Its own record has further notes. HSE06's, DD-r²SCAN's, HISS's and r²SCAN's rest on an extended curve."}]}, {"quantity": "the classical barrier to capturing a hole, in eV, where the level is in the gap and the curves give one under 2.5", "methods_and_checks": ["DFT, in supercells of 120 to 224 sites, with the screened hybrid HSE06, r²SCAN with 1/ε∞ of exact exchange (DD-r²SCAN), the middle-range hybrid HISS and plain r²SCAN. Each has its own band edges and its own curves, along the line between the two charges' minima. A small v is a vacancy. These missed their lab check: half of 16 in HSE06 were 0.12 to 2.3 eV where the measured activation energy is under 0.09, so a high one doesn't show that the real capture is slow."], "members": [{"member": "(+3/+2)", "note": "Its own record has further notes.", "DD-r²SCAN": 0.01, "HISS": 0.09}, {"member": "(+2/+1)", "note": "HSE06's rests on an extended curve.", "HSE06": 0.01, "HISS": 0.06, "r²SCAN": 0.02}, {"member": "(0/-1)", "note": "0 is never the stable charge. Its own record has further notes. HSE06's is not found, as the level stops moving. DD-r²SCAN's and HISS's rest on an extended curve. In HSE06 and r²SCAN the carrier moves to other atoms on the way to the valence band, and the curves follow it."}, {"member": "(-1/-2)", "note": "-2 is never the stable charge. Its own record has further notes. HSE06's is not found, as the level stops moving."}]}]}